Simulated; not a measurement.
{"formula": "CeTi2O6", "space_group": "C2/c", "property": "band gap", "method": {"name": "HSE06, without phonons or spin–orbit coupling, but for the values that name the coupling", "program": "dft", "known_error": "In our three tests on gaps that end in an empty f level, HSE06 without spin–orbit coupling lay 0 to 1.1 eV above the measured optical gap."}, "notes": ["HSE06's band edges were sought on its k-mesh, at points where the ground state's bands lie at or near their edges, and where its own levels pointed to a narrower gap. So a place that symmetry doesn't fix is usually taken from those bands, and is only rough.", "The change that spin–orbit coupling makes to the gap is from HSE06 made self-consistent with it.", "Coordinates of k are in the reciprocal axes of the conventional cell.", "The remaining notes are on the crystal's structure and ground state.", "A real form can lie above another if it is made at high pressure or temperature. DFT can also misrank two forms, as r²SCAN puts rutile above anatase, and hcp Co above bcc."], "caution": "The crystal's structure or ground state is in some doubt; see the notes after the results.", "values": {"band_gap_eV": 3.2, "gap_type": "indirect, but nearly direct", "valence_top_at": "near k = (0.5, 0, −0.04)", "conduction_bottom_at": "near k = (0.27, 0, 0.4)", "least_direct_gap_eV": 3.22, "least_direct_gap_at": "near k = (0.42, 0.04, 0)", "band_gap_with_spin_orbit_eV": 3.08, "gap_type_with_spin_orbit": "direct", "conduction_bottom_with_spin_orbit_at": "near k = (0.48, 0, −0.02)", "least_direct_gap_with_spin_orbit_eV": 3.08}, "measured": ["Measured on CeTi2O6 (C2/m): band gap 2.7 eV."], "structure": {"cell": {"a": 10.556, "b": 8.559, "c": 5.164, "beta": 114.81}, "sites": [["Ce", "4e", 0, 0.1873, 0.25], ["Ti", "8f", 0.2283, 0.4188, 0.9386], ["O", "8f", 0.1358, 0.4112, 0.5344], ["O", "8f", 0.1376, 0.0469, 0.6439], ["O", "8f", 0.1389, 0.2548, 0.04]], "relaxed_in": "r²SCAN", "starting_structure": "a calculated one from the Materials Project"}, "ground_state": {"method": "r²SCAN", "program": "dft", "energy_above_hull_meV_per_atom": 40, "band_gap_eV": 1.83, "magnetic_order": "none"}, "notes_on_the_results": {"notes": ["The remaining notes are on the crystal's structure and ground state.", "Another structure of this formula, one from the Materials Project in space group C2/m, lies 35 meV per atom below the crystal."]}, "run_times": {"this_property": ["HSE06 single point with band energies (18 atoms, 45 k-points, bands at 9 k-points): 2.9 min on 16 vCPUs (AMD EPYC).", "r²SCAN+SOC single point with band energies (18 atoms, 30 k-points, with a search for the band edges over many further k-points): 4.7 min on 16 vCPUs (AMD EPYC).", "HSE06+SOC single point with band energies (18 atoms, 45 k-points, bands at 3 k-points): 7.5 min on 32 vCPUs (AMD EPYC).", "Together these used 6.0 vCPU-hours."]}}